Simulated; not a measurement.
{"formula": "CsPbBr3", "space_group": "Pnma", "property": "surface energy and band edges", "of": {"face": "(1 0 0)", "termination": "Br, with Cs at 1.16 Å beneath it as cut"}, "method": {"name": "r²SCAN+rVV10 on a slab, with HSE06 for the band edges that are marked so", "program": "dft", "known_error": "In our tests on ten faces, ionisation energies were on average 0.4 eV off in HSE06 and 0.8 in r²SCAN, and up to 1.1 and 1.7 too low (MgO), and seven faces' affinities 0.3 and 0.4 eV off on average, and up to 0.9 and 1.2; the surface energy is untested."}, "notes": ["The cut isn't flat, but goes round some atoms.", "The cut breaks 10.5 Cs–Br (3.65 to 3.80 Å) and 2.6 Pb–Br (3.22 Å) bonds per nm², for the two new faces together.", "The slab is bare and stoichiometric. A learned potential (PET-OMat) chose its cut and starting positions, from which r²SCAN+rVV10 relaxed it, with its middle held. A reconstruction may have been missed.", "The remaining notes are on the crystal's structure and ground state.", "Without spin–orbit coupling, the gap in r²SCAN+rVV10 of a halide of Tl or Pb is typically about 10% too narrow.", "With spin–orbit coupling a gap in r²SCAN+rVV10 is usually too narrow, so it needn't be nearer the real one than the gap without."], "values": {"surface_energy_J_per_m2": 0.24, "ionisation_energy_eV": 6.34, "electron_affinity_eV": 3.1, "ionisation_energy_hse06_eV": 6.65, "electron_affinity_hse06_eV": 2.94, "gap_at_face_eV": 3.24, "tensile_surface_stress_averaged_over_directions_N_per_m": 0.2, "outer_atoms_move_out_from_slab_middle_A": {"Br": -0.02}}, "measured": ["Measured on CsPbBr3 (orthorhombic perovskite, Pnma): ionisation energy 6.53 eV (film, UPS with fitted band onset).", "Measured on CsPbBr3 (perovskite, Pnma): ionisation energy 5.5 eV (film, ultraviolet photoelectron spectroscopy)."], "structure": {"cell": {"a": 9.678, "b": 4.562, "c": 16.691}, "sites": [["Cs", "4c", 0.088, 0.25, 0.171], ["Pb", "4c", 0.3379, 0.25, 0.9375], ["Br", "4c", 0.1969, 0.25, 0.7873], ["Br", "4c", 0.3373, 0.25, 0.5011], ["Br", "4c", 0.4684, 0.25, 0.1151]], "relaxed_in": "r²SCAN+rVV10", "starting_structure": "a calculated one from the Materials Project", "slab": {"atoms": 60, "thickness_A": 29.0, "surface_cell": {"a": 4.56, "b": 16.69, "gamma": 90.0}}}, "ground_state": {"method": "r²SCAN+rVV10", "program": "dft", "energy_above_hull_meV_per_atom": 0, "magnetic_order": "none"}, "notes_on_the_results": {"notes": ["The values leave out spin–orbit coupling, which takes the crystal's gap from 3.24 to 2.73 eV, and can move both band edges.", "The remaining notes are on the crystal's structure and ground state.", "Another structure of this formula, a measured one (COD 4510745) in space group Pnma too but with its atoms arranged differently, lies 14 meV per atom above the crystal."]}, "run_times": {"this_property": ["The learned potential PET-OMat, first guess at the structure, which DFT may not use (20 atoms): 9 s on 4 vCPUs (AMD EPYC).", "The learned potential PET-OMat, screening and relaxations of candidate slabs, 3 runs (at most 128 atoms): from 43 s (1 face) to 8.7 min (13 faces) on 16 vCPUs (AMD EPYC), summing to 11 min.", "r²SCAN+rVV10 relaxation in a fixed cell, 10 runs (cell with vacuum): from 18 s (20 atoms, 8 k-points, 5 steps) to 69 s (60 atoms, 4 k-points, 7 steps) on 16 vCPUs (AMD EPYC), summing to 5.5 min.", "r²SCAN+rVV10 single point, 11 runs (cell with vacuum): from 11 s (40 atoms, 3 k-points) to 52 s (60 atoms, 10 k-points) on 16 vCPUs (AMD EPYC), summing to 5.0 min.", "r²SCAN+rVV10 single point, 6 runs (20 atoms): from 18 s (30 k-points) to 27 s (15 k-points, cell with vacuum) on 4 vCPUs (AMD EPYC), summing to 2.0 min.", "r²SCAN+rVV10 single point with band energies, 5 runs (cell with vacuum): from 43 s (40 atoms, 15 k-points, bands at 18 k-points) to 2.2 min (60 atoms, 10 k-points, bands at 18 k-points) on 16 vCPUs (AMD EPYC), summing to 6.5 min.", "r²SCAN+rVV10 single point with band energies, 2 runs (20 atoms, bands at 1 k-point): 9 s (8 k-points) and 12 s (18 k-points) on 4 vCPUs (AMD EPYC).", "HSE06 single point with band energies (20 atoms, 8 k-points, bands at 3 k-points): 23 s on 32 vCPUs (AMD EPYC).", "HSE06 single point, 4 runs (cell with vacuum): from 29 s (20 atoms, 6 k-points) to 52 s (40 atoms, 3 k-points) on 16 vCPUs (AMD EPYC), summing to 2.7 min.", "Together these used 8.5 vCPU-hours.", "These runs were for 5 cuts of its faces together."]}}